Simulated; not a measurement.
{"formula": "C20H24Cl4N6Zn2", "space_group": "P-1", "property": "orbital make-up of the electronic states", "method": {"name": "r²SCAN+rVV10, with Löwdin's projections of the states", "program": "our DFT code", "known_error": "In our tests on 61 crystals, our DFT code and VASP agreed within 0.05 eV on a centre and 1 point on a share nine times in ten, but another choice of orbitals often changes a share by 10 to 60% of itself, and typically moves a centre by 0.1 eV, or by 0.3 for an early metal's d and 0.7 for a metal's p."}, "notes": ["Our DFT code projects the states on free atoms' orbitals, made orthogonal by Löwdin's method, and our own script averages over energy, so counts and shares are approximate.", "A shell's centre is the mean energy of the middle 80% of its filled states, over all its element's atoms, and its marks are the means around their 10% and 90% points. Its count includes its share of the bonds, so a formally empty shell has one too.", "What a shell has below the lowest energy that is counted, as in the 2s bands of N, O and F, is left out, so its count can be short.", "In our tests against measurement (in arXiv:1505.05245 and arXiv:2007.11150), r²SCAN put the d states of Zn and Cd 1.6 to 3.2 eV too high.", "Energies are from the valence-band top, and states are counted down to −12 eV, or −17 for Zn 3d. A shell may have gaps between its marks, so its centre is a mean and needn't be a level. Weight in a distant band can pull a mark far out, and the centre too.", "The shares of the highest filled and the lowest empty state are means over any states that are degenerate with them. Those within 0.3 eV can differ, since a flatter band nearby can outweigh that state.", "The rest of the states lies in shells that aren't named, such as most elements' outer s, or in no orbital, as between the atoms. Most metals' empty p shells aren't projected on, so their neighbours' counts and shares take in part of that weight.", "The remaining notes are on the crystal's structure and ground state.", "In a crystal of molecules, the gap in r²SCAN+rVV10 was typically 35 to 45% narrower than by G₀W₀ in our tests."], "structure": {"cell": {"a": 7.204, "b": 9.335, "c": 9.604, "alpha": 108.66, "beta": 91.57, "gamma": 92.08}, "sites": [["N", "2i", 0.0038, 0.3011, 0.1175], ["N", "2i", 0.2578, 0.923, 0.9746], ["N", "2i", 0.4452, 0.8232, 0.2559], ["H", "2i", -0.0103, 0.5422, 0.3622], ["H", "2i", 0.0762, 0.195, 0.7547], ["H", "2i", 0.165, 0.9705, 0.187], ["H", "2i", 0.2248, 0.603, 0.3571], ["H", "2i", 0.1705, 0.431, 0.3904], ["H", "2i", 0.2495, 0.1281, 0.491], ["H", "2i", 0.2997, 0.4238, 0.8444], ["H", "2i", 0.3273, 0.5648, 0.1121], ["H", "2i", 0.3702, 0.3062, 0.5148], ["H", "2i", 0.3922, 0.1146, 0.9522], ["H", "2i", 0.4045, 0.1041, 0.1341], ["H", "2i", 0.4694, 0.1356, 0.4116], ["Zn", "2i", 0.1963, 0.7711, 0.769], ["C", "2i", 0.0113, 0.7774, 0.0278], ["C", "2i", 0.0935, 0.2616, 0.87], ["C", "2i", 0.123, 0.4211, 0.1674], ["C", "2i", 0.1284, 0.5047, 0.328], ["C", "2i", 0.1524, 0.9014, 0.0716], ["C", "2i", 0.2177, 0.3869, 0.9206], ["C", "2i", 0.2332, 0.4661, 0.0694], ["C", "2i", 0.3857, 0.1877, 0.5059], ["C", "2i", 0.407, 0.0383, 0.0172], ["C", "2i", 0.4801, 0.1805, 0.6374], ["Cl", "2i", 0.109, 0.8818, 0.6083], ["Cl", "2i", 0.4077, 0.5987, 0.6994]], "relaxed_in": "r²SCAN+rVV10", "starting_structure": "a measured one from the Crystallography Open Database"}, "values": {"filled_shells": {"N 2p": {"electrons_per_atom": 3.6, "centre_eV": -3.4, "lower_mark_eV": -8.1, "upper_mark_eV": -1.1}, "H 1s": {"electrons_per_atom": 0.7, "centre_eV": -4.8, "lower_mark_eV": -8.8, "upper_mark_eV": -2.1}, "Zn 3d": {"electrons_per_atom": 10.0, "centre_eV": -4.55, "lower_mark_eV": -5.2, "upper_mark_eV": -3.0}, "C 2p": {"electrons_per_atom": 2.8, "centre_eV": -4.47, "lower_mark_eV": -8.4, "upper_mark_eV": -1.3}, "Cl 3p": {"electrons_per_atom": 5.7, "centre_eV": -0.77, "lower_mark_eV": -2.7, "upper_mark_eV": -0.2}}, "shares_within_0.3_eV_of_the_valence_band_top_percent": {"Cl 3p": 68, "C 2p": 15, "N 2p": 8, "Zn 3d": 4, "H 1s": 2, "the rest": 2}, "shares_within_0.3_eV_of_the_conduction_band_bottom_percent": {"C 2p": 60, "N 2p": 32, "H 1s": 1, "Cl 3p": 1, "the rest": 4}, "shares_of_the_highest_filled_state_percent": {"C 2p": 45, "Cl 3p": 41, "N 2p": 10, "H 1s": 3, "Zn 3d": 1, "the rest": 1}, "shares_of_the_lowest_empty_state_percent": {"C 2p": 59, "N 2p": 34, "H 1s": 1, "Cl 3p": 1, "the rest": 4}}, "ground_state": {"method": "r²SCAN+rVV10", "program": "our DFT code", "energy_above_hull_meV_per_atom": 196, "magnetic_order": "none"}, "run_times": {"this_property": ["Our DFT code, r²SCAN+rVV10 single point with density of states (56 atoms, 36 k-points, 336-point k-mesh for the density of states): 2.1 min on 16 vCPUs (AMD EPYC)."]}}